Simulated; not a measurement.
{"formula": "CuInZrSe3", "space_group": "P2_1/m", "property": "electric field gradients and quadrupole couplings", "method": {"name": "r²SCAN", "program": "dft", "known_error": "In our tests on 74 crystals, 83 quadrupole couplings of various elements lay typically 10% from the measured ones, and within 25% four times in five, though small ones can be far off."}, "notes": ["The gradients are for atoms at rest. Vzz is the tensor's principal value of largest size. A coupling is the size of eQVzz/h, for the isotope's tabulated quadrupole moment Q (Stone, IAEA, INDC(NDS)-0833, 2021). A site's number counts its element's sites in the structure's order.", "Spin–orbit coupling is left out, which can move the gradients at and beside In. In our tests it moved some heavy elements' by next to nothing, and Bi's in Bi₂Se₃ by over half.", "The remaining notes are on the crystal's structure and ground state.", "r²SCAN puts Cu's and Ag's filled d levels too high, so such a compound's gap is typically 0.6 to 1.1 eV too narrow, and can close."], "values": {"sites": {"Cu": {"Vzz_1e21_V_per_m2": 2.14, "asymmetry": 0.1, "Vzz_axis": "at 19° to its shortest bond (to Se)", "isotope": "63Cu", "quadrupole_coupling_size_MHz": 11.4, "highest_NQR_line_MHz": 5.7}, "In": {"Vzz_1e21_V_per_m2": 1.92, "asymmetry": 0.42, "isotope": "115In", "quadrupole_coupling_size_MHz": 35.9, "highest_NQR_line_MHz": 5.9}, "Zr": {"Vzz_1e21_V_per_m2": -2.95, "asymmetry": 0.27, "isotope": "91Zr", "quadrupole_coupling_size_MHz": 12.6, "highest_NQR_line_MHz": 3.72}, "Se1": {"Vzz_1e21_V_per_m2": 8.28, "asymmetry": 0.17}, "Se2": {"Vzz_1e21_V_per_m2": -5.05, "asymmetry": 0.67}, "Se3": {"Vzz_1e21_V_per_m2": -7.79, "asymmetry": 0.54}}}, "structure": {"cell": {"a": 8.733, "b": 3.86, "c": 9.292, "beta": 110.12}, "sites": [["Cu", "2e", 0.0817, 0.25, 0.0988], ["In", "2e", 0.2167, 0.25, 0.7503], ["Zr", "2e", 0.6877, 0.25, 0.6658], ["Se", "2e", 0.1108, 0.25, 0.3681], ["Se", "2e", 0.5385, 0.25, 0.3473], ["Se", "2e", 0.7786, 0.25, 0.9663]], "relaxed_in": "r²SCAN", "starting_structure": "a calculated one from the Alexandria database"}, "ground_state": {"method": "r²SCAN", "program": "dft", "energy_above_hull_meV_per_atom": 61, "magnetic_order": "none"}, "notes_on_the_results": {"notes": ["By Löwdin's projections, Cu's d orbitals hold 9.77 electrons, and dxy + dx²−y² − (dxz + dyz)/2 − dz² is +0.04, with z along the axis of Vzz. These counts move charge from anions to cations, so they compare only between sites with like neighbours, and to about 0.03 electron. A positive imbalance makes Vzz more positive, but uneven p orbitals, which aren't counted, often outweigh it."]}, "run_times": {"this_property": ["r²SCAN single point with electric field gradients (12 atoms, 120 k-points): 28 s on 4 vCPUs (AMD EPYC).", "r²SCAN single point (12 atoms, 120 k-points): 40 s on 4 vCPUs (AMD EPYC).", "Together these used 4.5 vCPU-minutes."]}}